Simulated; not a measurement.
{"material": "amorphous ZrO₂", "defect": "Zr vacancy", "method": "These results are calculated by density functional theory, in the hybrid HSE06 unless a key names another functional. The film is modelled by 6 periodic cells, with no surface, which were chosen from 12 for a low energy and a wide gap. First the learned potential PET-MAD-S 1.6 quenched them from the melt at about 70 K/ps, with springs to keep hot anions from pairing. r²SCAN then aged each by keeping whichever of over 100 local disturbances lowered it, and r²SCAN+rVV10 relaxed it to zero stress. Plain r²SCAN then relaxed its atoms once more. Each site is a random Zr atom of a cell. The film only relaxes about the defect, and isn't melted or annealed with it. The search can move the defect by a bond or more, and to another place at each charge. Our plane-wave PAW DFT code relaxed each charge at fixed volume and spin, first in r²SCAN (500 eV) from distorted starts and from the neighbouring charges' structures, and then in HSE06 (450 eV) from the best of those, at Γ. Spin–orbit coupling and zero-point motion are left out. Charged cells have Kumagai and Oba's correction, and vertical levels that of Gake et al., both in our own code, with the film's dielectric constants from perturbation theory in r²SCAN, at Γ in one to three of its cells.", "known_error": "In our tests, mostly on vacancies, H and main-group guests in oxides and nitrides, a site's thermodynamic level in HSE06 moved by 0.05 eV in VASP at the same structures (root mean square), by 0.2 in a cell four times as large, and by 0.2 with 60% more starts, which moved a mean of six sites by 0.1. Most hardly moved, and a few by 1 eV or more. Those starts moved HSE06's vertical levels by 0.4 eV, and formation energies in both HSE06 and r²SCAN by 0.2, apart from two sites in Si₃N₄. Where we compared them, HSE06's gaps of such cells lay from about 1.5 eV under measured ones (SiO₂ and AlN) to about 1 over (Nb₂O₅), so whether a level near an edge is in a real film's gap isn't settled.", "check_against_measurements": "In HSE06, eleven vertical levels in amorphous oxides were 0.9 eV from measured absorption, photoemission and detrapping energies (root mean square), which misses our bar of 0.6, though an absorption also has the attraction that these leave out. The error in a change was 1.2 eV, against 2.1 for predicting none. HSE06's thermodynamic levels in two silicate glasses failed against redox potentials in melts: under 80% of pairs were in order, and changes were worse than predicting none. A melt compensates each charge and these cells don't, and the errors follow the defect's charge, by about 1 eV for each unit.", "definitions": "A level is the Fermi level at which two relaxed charges are equal in energy, whatever barrier lies between them. A vertical level keeps the atoms of its first charge, and has no attraction between electron and hole. Each method's edges are its own highest filled and lowest empty levels of the same cell with nothing added. They can be tail states, and they and the film's own traps can lie on the miscoordinated atoms that a fast quench leaves. U is the level at which a charge gains an electron less that at which it loses one. It is given only at sites where every carrier is on or beside the defect, so its mean needn't be the difference of the mean levels. A carrier counts as spread if under about half of it lies in a sphere of 15 atoms' volume. So small a cell can't hold a shallow, hydrogen-like state. A state with no unpaired electron is spin-restricted. Each method has its own state of each charge, which is the lowest that it found, except that one with a spread carrier has to be 0.7 eV lower to count, and one with a carrier trapped elsewhere 0.5 eV. Charges that weren't tried can be lower, as the film itself can trap further carriers. A bond is any contact within 0.45 Å of the covalent radii's sum that no third atom bridges at over 80°. Formation energies have the Fermi level at the method's own valence edge, and exchange atoms with ω-Zr. They leave out what the glass itself gained, where undoing the defect shows a gain. An atom's spin or share is that in its Voronoi cell.", "charges_tried": ["−2", "−3", "−4"], "site": "4 of 6", "place_angstrom": [7.15, 8.35, 7.05], "bonds_of_the_Zr_that_was_there_in_r2scan": "O at 2.04, O at 2.09, O at 2.10, O at 2.12, O at 2.18, O at 2.23, O at 2.80 Å", "the_host_cells_atoms_by_number_of_bonds_in_r2scan": {"O": {"2": 1, "3": 39, "4": 31, "5": 1}, "Zr": {"5": 1, "6": 10, "7": 18, "8": 6, "9": 1}}, "structure_before_relaxing_made_from_the_r2scan_host": {"lattice_angstrom": [[11.041, -0.107, 0.122], [-0.105, 10.782, 0.028], [0.122, 0.026, 10.953]], "positions_angstrom": {"O1": [5.51, 8.08, 8.32], "O2": [8.86, 9.59, 6.84], "O3": [7.61, 2.28, 3.08], "O4": [1.16, 2.98, 8.62], "O5": [11.15, 0.5, 3.02], "O6": [10.38, 8.75, 3.16], "O7": [1.52, 3.02, 2.98], "O8": [6.47, 6.99, 5.69], "O9": [3.62, 4.67, 4.07], "O10": [1.68, 5.75, 6.64], "O11": [10.13, 2.62, 3.97], "O12": [0.01, 10.02, 5.31], "O13": [8.97, 2.96, 6.81], "O14": [3.44, 6.19, 1.74], "O15": [5.95, 10.81, 1.0], "O16": [10.96, 1.45, 0.61], "O17": [1.36, 7.7, 2.43], "O18": [6.65, 10.37, 7.87], "O19": [3.98, 9.47, 10.57], "O20": [6.3, 4.5, 7.44], "O21": [0.98, 7.93, 10.6], "O22": [0.72, 5.46, 1.34], "O23": [4.55, 5.43, 10.55], "O24": [4.47, 9.23, 6.11], "O25": [5.47, 8.26, 1.84], "O26": [9.02, 11.32, 9.09], "O27": [6.74, 1.75, 6.03], "O28": [7.2, 5.17, 1.77], "O29": [3.93, 6.95, 5.13], "O30": [5.68, 6.32, 3.46], "O31": [2.52, 0.99, 10.52], "O32": [7.64, -1.32, 10.39], "O33": [5.76, 2.84, 0.75], "O34": [9.82, 8.29, 8.94], "O35": [1.56, 7.88, 5.03], "O36": [2.75, 9.08, 8.3], "O37": [1.91, 10.08, 1.52], "O38": [4.08, 3.5, 6.29], "O39": [7.22, 4.72, 9.86], "O40": [0.88, 5.55, 4.19], "O41": [8.94, 8.22, 0.98], "O42": [7.56, 8.13, 3.37], "O43": [6.88, 9.59, 5.28], "O44": [6.84, 4.45, 4.73], "O45": [9.06, 0.79, 5.12], "O46": [0.67, 7.89, 7.31], "O47": [8.34, 10.53, 2.71], "O48": [5.5, -0.41, 3.36], "O49": [9.83, 6.15, 10.54], "O50": [5.21, 0.97, 9.47], "O51": [3.99, 3.34, 8.91], "O52": [4.86, 1.91, 4.15], "O53": [9.47, 3.35, 9.7], "O54": [9.57, 6.08, 2.7], "O55": [1.84, 5.56, 9.3], "O56": [7.26, 2.23, 8.6], "O57": [9.19, 7.46, 5.36], "O58": [6.47, 7.07, 10.67], "O59": [8.13, 1.59, 0.54], "O60": [2.18, 0.72, 4.27], "O61": [10.13, 5.5, 7.65], "O62": [3.83, 1.21, 1.72], "O63": [4.37, 0.84, 7.04], "O64": [9.39, 4.86, 4.84], "O65": [3.43, 8.74, 3.34], "O66": [2.5, 3.34, 0.59], "O67": [1.54, 2.87, 5.88], "O68": [10.7, 0.94, 7.19], "O69": [9.55, 3.51, 1.63], "O70": [7.68, 6.7, 8.24], "O71": [0.52, 10.59, 9.18], "O72": [4.08, 5.98, 7.49], "Zr73": [10.72, 9.62, 7.65], "Zr74": [2.8, 7.58, 6.77], "Zr75": [7.3, 9.25, 1.59], "Zr76": [3.0, 2.78, 4.47], "Zr77": [8.45, 4.33, 8.25], "Zr78": [0.15, 6.69, 9.0], "Zr79": [5.44, 2.51, 7.7], "Zr80": [7.26, 0.61, 10.04], "Zr81": [8.38, 7.53, 10.12], "Zr82": [1.66, 1.44, 1.62], "Zr83": [7.89, 3.7, 0.48], "Zr84": [10.78, 4.38, 3.03], "Zr85": [10.85, 1.71, 9.5], "Zr86": [5.32, 11.05, 5.41], "Zr87": [4.04, 9.83, 1.67], "Zr88": [5.87, 1.57, 2.38], "Zr89": [5.1, 5.24, 5.52], "Zr90": [5.41, 8.26, 4.19], "Zr91": [10.85, 6.29, 5.84], "Zr92": [1.23, 9.45, 3.61], "Zr93": [1.96, 9.71, 10.28], "Zr94": [7.88, 6.15, 3.91], "Zr95": [2.4, 4.1, 7.58], "Zr96": [9.0, 9.47, 4.52], "Zr97": [2.4, 5.25, 0.23], "Zr98": [5.48, 6.19, 1.32], "Zr99": [2.59, 6.54, 3.58], "Zr100": [8.26, 3.01, 4.91], "Zr101": [0.26, 1.38, 5.06], "Zr102": [9.49, 1.45, 2.2], "Zr103": [4.1, 2.28, 10.67], "Zr104": [10.69, 7.28, 1.55], "Zr105": [8.44, 0.9, 7.16], "Zr106": [4.62, 9.93, 8.41], "Zr107": [5.67, 6.0, 8.92]}}, "gap_in_hse06_ev": 4.98, "gap_in_r2scan_ev": 3.82, "levels": [{"charges": "−2/−3", "above_valence_edge_in_hse06_ev": 2.14, "below_conduction_edge_in_hse06_ev": 2.83, "above_valence_edge_in_r2scan_ev": 1.3}, {"charges": "−3/−4", "above_valence_edge_in_hse06_ev": 1.34, "below_conduction_edge_in_hse06_ev": 3.64, "above_valence_edge_in_r2scan_ev": 0.67}, {"charges": "−2/−4", "above_valence_edge_in_hse06_ev": 1.74, "below_conduction_edge_in_hse06_ev": 3.24, "above_valence_edge_in_r2scan_ev": 0.99}], "vertical_levels": [{"from_charge": "−3", "to_charge": "−4", "above_valence_edge_in_hse06_ev": 3.04, "below_conduction_edge_in_hse06_ev": 1.94}], "u_by_charge_in_hse06_ev": {"−3": -0.81}, "states_in_hse06": [{"charge": "−2", "unpaired_electrons": 0, "carriers": "on or beside the defect", "lowest_of_the_charges_tried_at_fermi_levels": "below 1.74 eV", "formation_energy_in_r2scan_ev": 14.88, "correction_included_in_hse06_ev": 0.91, "new_bonds_between_anions": ["O1–O70 at 1.43 Å"], "other_minima": [{"uncorrected_energy_over_this_in_hse06_ev": -0.44, "unpaired_electrons": 0, "carriers": "some trapped elsewhere in the film"}, {"uncorrected_energy_over_this_in_hse06_ev": 0.3, "unpaired_electrons": 0}], "unpaired_electrons_tried_in_either_method": [0, 2], "starts": {"HSE06": 5, "r²SCAN": 27}, "largest_force_ev_per_angstrom": 0.035, "relaxed_positions_of_atoms_that_moved_over_0.15_angstrom": {"O1": [5.5, 7.98, 8.71], "O3": [7.54, 2.09, 3.2], "O18": [6.68, 10.62, 8.02], "O19": [3.91, 9.35, 10.82], "O23": [4.64, 5.66, 10.57], "O25": [5.39, 8.32, 2.12], "O26": [8.97, 11.47, 9.12], "O28": [6.66, 4.57, 1.6], "O31": [2.36, 0.96, 10.52], "O33": [5.75, 2.51, 0.35], "O36": [2.93, 8.98, 8.33], "O39": [7.45, 5.1, 9.72], "O41": [9.14, 8.52, 0.82], "O43": [6.88, 9.86, 5.16], "O48": [5.36, -0.24, 3.33], "O49": [9.84, 6.28, 10.63], "O50": [5.01, 0.88, 9.34], "O52": [4.86, 2.1, 4.03], "O56": [7.16, 2.45, 8.81], "O57": [9.38, 7.44, 5.35], "O58": [7.07, 7.2, 11.57], "O63": [4.4, 0.91, 6.89], "O65": [3.29, 8.79, 3.45], "O69": [9.35, 3.53, 1.66], "O70": [6.83, 7.48, 8.56], "Zr77": [8.57, 4.15, 8.25], "Zr80": [7.1, 0.66, 10.05], "Zr83": [7.85, 3.65, 0.34], "Zr85": [10.94, 1.55, 9.5], "Zr86": [5.39, 11.22, 5.25], "Zr87": [3.98, 9.82, 1.81], "Zr90": [5.54, 8.29, 4.38], "Zr94": [7.98, 6.25, 4.31], "Zr98": [5.5, 6.18, 1.51], "Zr103": [3.98, 2.18, 10.57], "Zr105": [8.45, 0.74, 7.14], "Zr106": [4.76, 9.95, 8.07], "Zr107": [5.58, 5.84, 8.84]}}, {"charge": "−3", "unpaired_electrons": 1, "carriers": "on or beside the defect", "formation_energy_in_r2scan_ev": 16.18, "correction_included_in_hse06_ev": 1.63, "atoms_with_most_spin": [{"atom": "O8", "spin": 0.7, "from_where_the_vacancy_was_made_angstrom": 2.2, "bonds": "Zr at 2.19, Zr at 2.22, Zr at 2.23 Å"}, {"atom": "O30", "spin": 0.28, "from_where_the_vacancy_was_made_angstrom": 4.2, "bonds": "Zr at 2.14, Zr at 2.27, Zr at 2.27, Zr at 2.30 Å"}], "other_minima": [{"uncorrected_energy_over_this_in_hse06_ev": -0.25, "unpaired_electrons": 1, "carriers": "some trapped elsewhere in the film"}, {"uncorrected_energy_over_this_in_hse06_ev": 0.37, "unpaired_electrons": 1}, {"uncorrected_energy_over_this_in_hse06_ev": 2.78, "unpaired_electrons": 1, "carriers": "some trapped elsewhere in the film"}], "unpaired_electrons_tried_in_either_method": [1], "starts": {"HSE06": 5, "r²SCAN": 17}, "largest_force_ev_per_angstrom": 0.02, "relaxed_positions_of_atoms_that_moved_over_0.15_angstrom": {"O1": [5.69, 7.99, 8.78], "O18": [6.65, 10.61, 7.92], "O23": [4.66, 5.76, 10.56], "O25": [5.44, 8.28, 2.03], "O28": [6.82, 4.76, 1.8], "O30": [5.85, 6.35, 3.66], "O32": [7.55, -1.22, 10.31], "O33": [5.81, 2.53, 0.56], "O34": [9.97, 8.33, 8.9], "O39": [7.08, 4.63, 9.92], "O41": [9.16, 8.55, 0.76], "O43": [6.85, 9.75, 5.17], "O48": [5.31, -0.34, 3.43], "O49": [9.79, 6.33, 10.51], "O57": [9.35, 7.4, 5.3], "O58": [7.1, 7.19, 11.37], "O66": [2.65, 3.46, 0.55], "O70": [7.76, 6.4, 8.42], "O72": [4.19, 6.07, 7.42], "Zr75": [7.36, 9.11, 1.5], "Zr81": [8.32, 7.77, 9.83], "Zr94": [8.06, 6.21, 4.14], "Zr96": [8.88, 9.46, 4.61], "Zr106": [4.88, 9.71, 8.36]}}, {"charge": "−4", "unpaired_electrons": 0, "lowest_of_the_charges_tried_at_fermi_levels": "above 1.74 eV", "formation_energy_in_r2scan_ev": 16.85, "correction_included_in_hse06_ev": 2.42, "unpaired_electrons_tried_in_either_method": [0], "starts": {"HSE06": 2, "r²SCAN": 11}, "largest_force_ev_per_angstrom": 0.022, "relaxed_positions_of_atoms_that_moved_over_0.15_angstrom": {"O1": [5.72, 7.99, 8.83], "O3": [7.57, 2.14, 3.16], "O15": [5.97, 10.7, 1.11], "O18": [6.66, 10.6, 7.93], "O19": [3.95, 9.39, 10.75], "O23": [4.63, 5.74, 10.53], "O24": [4.54, 9.19, 6.24], "O25": [5.45, 8.3, 2.04], "O28": [6.66, 4.59, 1.71], "O32": [7.53, -1.22, 10.33], "O33": [5.84, 2.42, 0.45], "O36": [2.88, 9.01, 8.35], "O39": [7.07, 4.6, 9.89], "O41": [9.16, 8.56, 0.77], "O43": [6.87, 9.76, 5.18], "O48": [5.31, -0.32, 3.43], "O49": [9.78, 6.33, 10.54], "O50": [5.07, 0.82, 9.43], "O57": [9.39, 7.44, 5.35], "O58": [7.13, 7.15, 11.43], "O66": [2.65, 3.44, 0.54], "O69": [9.4, 3.5, 1.7], "O70": [7.78, 6.39, 8.46], "Zr75": [7.34, 9.11, 1.52], "Zr80": [7.13, 0.7, 10.07], "Zr81": [8.3, 7.76, 9.86], "Zr83": [7.78, 3.58, 0.44], "Zr90": [5.53, 8.26, 4.33], "Zr94": [7.98, 6.25, 4.3], "Zr96": [8.89, 9.47, 4.63], "Zr106": [4.9, 9.69, 8.33]}}]}